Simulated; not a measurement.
{"title": "Selective deposition: H₂ [hydrogen] on what MoOF₄ [tetrafluorooxomolybdenum] leaves on a disordered RuO₂ layer on Ru(0001), with 3.8 OH per nm² (a model of ruthenium's native oxide)", "notation": "A star marks what is bound to the surface. Where an atom is called the face's, it may be the fragment's.", "series": [{"series": "Selective deposition: H₂ [hydrogen] on what MoOF₄ [tetrafluorooxomolybdenum] leaves on each surface", "what_changes": "the surface"}, {"series": "Selective deposition: H₂ [hydrogen] on what each precursor leaves on a disordered RuO₂ layer on Ru(0001), with 3.8 OH per nm² (a model of ruthenium's native oxide)", "what_changes": "the precursor"}, {"series": "Selective deposition: each co-reactant on what MoOF₄ [tetrafluorooxomolybdenum] leaves on a disordered RuO₂ layer on Ru(0001), with 3.8 OH per nm² (a model of ruthenium's native oxide)", "what_changes": "the co-reactant"}], "method": {"slab": "The slab has 3 atomic layers of the metal, of which the lowest is held at the bulk's places, under 16 formula units of RuO₂ that a learned potential cooled from 1400 K. r²SCAN+rVV10 chose the places of three split water molecules, and then relaxed shaken forms and the potential's annealed ones, until 60 further shakes gained under 0.02 eV. It carries the product of the fastest first reaction that was found, O–H* + MoOF₄ → O–MoOF₃* + HF. For this record DFT relaxed all but the 25 held atoms of the slab's 136 (MoRu₉₁H₅O₃₆F₃), in a periodic cell of 13.49 by 13.49 Å at 120° (1.57 nm²) that is 25 Å high.", "dft": "Plane-wave PAW DFT, with a cutoff of 570 eV (around which the plane waves fade out), the single k-point (0.25, 0.25), Gaussian smearing of 0.2 eV and a dipole correction. Each gas is one molecule in a box, at the same cutoff. Structures were converged on r²SCAN+rVV10's own forces, to 0.03 eV/Å unless a doubt says otherwise, by our optimiser, in which a learned potential only chooses the next point. Each energy is then a single point with a search for lower electronic states, magnetic ones included. The values in optB88-vdW, rev-vdW-DF2 and RPBE are such single points on r²SCAN+rVV10's structures, and not those methods' own minima or saddles. RPBE has no dispersion term, so can put a state that dispersion binds, as it does a large adsorbed molecule, far too high.", "search_for_poses": "The bound state is the lowest unreacted one that the searches for reactions met, so only places near the reacting sites were tried.", "search_for_reactions": "The sorts of reaction were chosen by rule, from the molecule's groups and the face's sites. Each was searched with the potential PET-MAD (PET-MAD-S 1.6, learned from r²SCAN without spin), with D3(BJ) added, from many docked starts at a few sites of each kind, by climbing from half-made bonds and by driving them. DFT followed the likeliest paths of the likeliest sorts, going by their tops and by how firmly their products are held. A product is its own path's, and a lower one may lie at another site. A saddle has a negative curvature in DFT, and was followed down on both sides. No barrier was searched for between the gas, the bound state and a path's own start. A lower path, or another reaction altogether, may exist.", "warnings": "The optimiser's points go through the program's interface for dynamics, which can warn of a trajectory's energy whenever the search jumps to an unrelated structure. A real change of electronic state at a given structure shows against its single point, and is then listed as a doubt.", "states": "All of these are r²SCAN+rVV10's, unless a key names another method. An atom's number is its place in the cell, and a bonded neighbour is any atom within about 1.3 times the sum of the covalent radii, which at a saddle can be a mere contact. Energies count from the surface before the step, with any arriving gas far away. An imaginary wavenumber is from DFT's curvature along a direction that the optimiser's model gave, so its size is a lower limit. Atoms' moments are Hirshfeld's. Where a molecule has no bound empty level, its LUMO is a state of its box. A d band's centre is taken from 10 eV below the Fermi level to 5 eV above. The dipole is the whole cell's, and is positive where its positive end is on top. Lists of vibrations hold the other atoms still, and so can give a smaller imaginary one. Positions are those of the molecule and the atoms that hold it, with the vacuum along +z."}, "known_errors": ["This method's transition states missed our check against measurements: r²SCAN+rVV10 put 18 of 19, mostly of small molecules on silicon and metals, lower against the gas than experiments do, and was off by 0.38 eV on average (76% of their mean size, or 3.7 decades in a rate at 250 °C), and rev-vdW-DF2 by 0.30 eV (59%). A second check judged r²SCAN+rVV10's mean errors by pass marks that we fixed beforehand. Its measurements are mostly of small molecules, and its desorptions mostly of weakly bound ones, near 200 K. The 55 free-energy barriers to desorption from metals were 22% off, mostly too high, which passes, but is no better than guessing one value for all (rev-vdW-DF2 was 30% off, mostly too low, and misses). Without Au and Ag r²SCAN+rVV10's error is 32%, which would miss. The 31 on bare oxides and graphite were 18% off, which passes (rev-vdW-DF2 was 29% off, and misses). The 20 prefactors of desorption were 1.5 decades off, mostly too high, which only just passes, but is no better than guessing one value for all. The 16 free-energy barriers to a first reaction on metals were 26% off, mostly too low, which misses (rev-vdW-DF2 was 26% off, mostly too low, and misses). The 14 free-energy barriers to a layer's decomposition on metals were 51% off, mostly too high, which misses, and is no better than guessing one value for all (rev-vdW-DF2 was 50% off, and misses). The worst was four times too high, in a perfect layer that left its fragments no free site, and 3 more layers gave no value. The 10 chances that a precursor reacts at a collision were 4.2 decades off, too high in 8, which misses, and is no better than guessing one value for all (rev-vdW-DF2 was 4.0 decades off, too high in 8, and misses). About half of those references are our estimates from the dose that saturates a face, whereas the calculation is for its best site. The 12 chances that H₂ or CH₄ reacts at a collision with a metal were 1.6 decades off, too high in 12, which passes (rev-vdW-DF2 was 1.0 decades off, too high in 10, and passes). The 43 full layers' densities were 27% off, which misses. On metals the outcome was right for 42 of 43 molecules that react on heating, and 18 of 27 that leave whole, which misses. Another 5 of its slowest cases hadn't ended. No rate was checked for a precursor of Mo, Ru or Hf, on a native oxide, or for any precursor on a layer.", "In r²SCAN+rVV10, 39 bound states moved by 0.02 eV on average (1% of the binding), and by 0.2 eV at most. The tops of 34 fastest reactions moved by 0.11 eV (11% of the barrier): four were lower by 0.1 to 0.5 eV, and three were higher, the worst by 0.8 and 1.2 eV. Once a slower reaction's top fell by 0.5 eV, which made it the fastest. Both searches share their potentials and their rules for sites, so they can miss the same path.", "Outside the rates, energies are electronic ones, extrapolated to no smearing, with no zero-point, thermal or entropy terms and no spin–orbit coupling. They hold for this slab and coverage, and the slab's size wasn't varied for this case.", "The face is one ideal slab, without steps, defects or impurities other than any that its description names, and it carries one such molecule in each cell.", "These are calculated steps on ideal slabs, and no forecast of whether or where a film grows, even where the methods agree. A rule that we built on such steps called 22 of 50 published cases of selective deposition rightly (44%), where always saying “no selectivity” gets 25."], "binding": {"value": {"quantity": "adsorption energy, which is negative where it binds. With its sign turned it's the barrier to desorption, if none lies in the way of adsorption", "eV": {"r²SCAN+rVV10": -0.11, "optB88-vdW": -0.12, "rev-vdW-DF2": -0.08, "RPBE": 0.12}, "agreement": "The slab's 3 methods with dispersion agree on the sign, and span 0.04 eV, or 36% of r²SCAN+rVV10's value. RPBE, without dispersion, has the opposite sign to r²SCAN+rVV10."}, "held_by": "no bond or hydrogen bond, going by distances", "shortest_distances_Å": {"its H to the face's Ru": 2.89}, "states": {"the surface alone": {"bonded_neighbours_Å": {"Ru76": "O122 1.86, O104 1.97, O101 1.98, O95 2.12, Ru65 2.65, Ru64 3.10"}, "bader_charges_e": {"Ru76": 1.2}, "moments_muB": {"cell": -0.71, "Ru76": -0.47}, "work_function_eV": 5.93, "d_band_centres_from_the_fermi_level_eV": {"Ru76": -1.68}, "cell's_moment_by_method_muB": {"r²SCAN+rVV10": 0.7, "rev-vdW-DF2": 0.0, "optB88-vdW": 0.2, "RPBE": 0.4}, "dipole_e_Å": -0.58}, "the free molecule": {"bonded_neighbours_Å": {"H137": "H138 0.74", "H138": "H137 0.74"}, "bader_charges_e": {"H137": 0.0, "H138": 0.0}, "homo_lumo_gap_eV": {"r²SCAN+rVV10": 10.91}}, "the bound molecule": {"bonded_neighbours_Å": {"Ru76": "O122 1.86, O104 1.97, O101 1.98, O95 2.12, Ru65 2.65, Ru64 3.13", "H137": "H138 0.75", "H138": "H137 0.75"}, "bader_charges_e": {"Ru76": 1.21, "H137": 0.01, "H138": 0.0, "sum over the atoms from the gas": 0.01}, "moments_muB": {"cell": -0.75, "Ru76": -0.51, "H137": 0.0, "H138": 0.0}, "work_function_eV": 5.91, "dipole_e_Å": -0.56}}, "vibrations": {"method": "r²SCAN+rVV10, harmonic, with imaginary wavenumbers written as negative", "moving_atoms": "H2", "zero_point_energy_less_the_reactants_eV": 0.05, "wavenumbers_per_cm": [4339, 353, 238, 170, 141, 22]}, "positions_Å": "Ru64 2.79 7.79 10.10; Ru65 1.25 10.03 10.17; Ru76 1.86 9.34 12.65; O95 2.65 10.79 11.34; O101 1.41 7.81 13.82; O104 3.08 7.90 12.07; O122 1.13 10.58 13.83; H137 3.93 9.60 14.65; H138 3.46 10.11 14.93"}, "notes_on_the_binding": ["In optB88-vdW the atoms' moments differ much from r²SCAN+rVV10's in the surface alone and the bound molecule.", "In rev-vdW-DF2 the atoms' moments differ much from r²SCAN+rVV10's in the surface alone and the bound molecule.", "In RPBE the atoms' moments differ much from r²SCAN+rVV10's in the surface alone and the bound molecule."], "reactions": [{"sort": "transfer of its hydrogen to the fragment's F", "equation": "MoOF₃* + H₂ → MoHOF₂* + HF", "reacting_bonds": {"where_the_path's_search_began": "at the grafted Mo, with the molecule's hydrogen going straight to the F", "bonds_to_form": ["H138–F135", "Mo132–H137"], "bonds_to_break": ["H137–H138"], "bonds_free_to_break_or_stay": ["Mo132–F135"]}, "outcome": "One saddle was found on the path.", "values": [{"quantity": "barrier, from the bound molecule to the highest saddle", "eV": {"r²SCAN+rVV10": 1.56, "optB88-vdW": 1.6, "rev-vdW-DF2": 1.53, "RPBE": 1.5}, "agreement": "The slab's 3 methods with dispersion span 0.07 eV, or 4% of r²SCAN+rVV10's value."}, {"quantity": "energy of the highest saddle, from the reactants apart", "eV": {"r²SCAN+rVV10": 1.44, "optB88-vdW": 1.48, "rev-vdW-DF2": 1.45, "RPBE": 1.62}, "agreement": "The slab's 3 methods with dispersion agree on the sign, and span 0.04 eV, or 3% of r²SCAN+rVV10's value. RPBE, without dispersion, has the same sign as r²SCAN+rVV10."}, {"quantity": "reaction energy with all the products on the surface, from the reactants apart", "eV": {"r²SCAN+rVV10": 0.79, "optB88-vdW": 0.93, "rev-vdW-DF2": 0.9, "RPBE": 1.31}, "agreement": "The slab's 3 methods with dispersion agree on the sign, and span 0.14 eV, or 18% of r²SCAN+rVV10's value. RPBE, without dispersion, has the same sign as r²SCAN+rVV10."}, {"quantity": "reaction energy with the by-product in the gas, from the reactants apart", "eV": {"r²SCAN+rVV10": 1.16, "optB88-vdW": 1.2, "rev-vdW-DF2": 1.11, "RPBE": 1.06}, "agreement": "The slab's 3 methods with dispersion agree on the sign, and span 0.09 eV, or 8% of r²SCAN+rVV10's value. RPBE, without dispersion, has the same sign as r²SCAN+rVV10."}, {"quantity": "desorption energy of the by-product, which includes the surface's relaxation afterwards, with no barrier searched for", "eV": {"r²SCAN+rVV10": 0.37, "optB88-vdW": 0.27, "rev-vdW-DF2": 0.21, "RPBE": -0.25}, "agreement": "The slab's 3 methods with dispersion agree on the sign, and span 0.16 eV, or 43% of r²SCAN+rVV10's value. RPBE, without dispersion, has the opposite sign to r²SCAN+rVV10."}], "notes": ["In optB88-vdW the atoms' moments differ much from r²SCAN+rVV10's in the surface before the step, the path's start, the saddle, the path's end and the surface after the step.", "In rev-vdW-DF2 the atoms' moments differ much from r²SCAN+rVV10's in the surface before the step, the path's start, the saddle, the path's end and the surface after the step.", "In RPBE the atoms' moments differ much from r²SCAN+rVV10's in the surface before the step, the path's start, the saddle, the path's end and the surface after the step."], "states": [{"state": "the path's start", "is": "a minimum", "energy_eV": -0.08, "lengths_Å": {"H138–F135": 2.55, "Mo132–H137": 3.85, "H137–H138": 0.74, "Mo132–F135": 1.88}, "bonded_neighbours_Å": {"Mo132": "O133 1.67, O127 1.75, F136 1.85, F135 1.88, F134 2.06", "F135": "Mo132 1.88", "H137": "H138 0.74", "H138": "H137 0.74"}, "bader_charges_e": {"Mo132": 2.87, "F135": -0.63, "H137": 0.0, "H138": 0.01, "sum over the atoms from the gas": 0.01}, "moments_muB": {"cell": -0.66, "Mo132": 0.0, "F135": 0.0, "H137": 0.0, "H138": 0.0}, "work_function_eV": 5.9, "dipole_e_Å": -0.55}, {"state": "the saddle", "is": "a saddle", "energy_eV": 1.44, "lengths_Å": {"H138–F135": 1.1, "Mo132–H137": 1.91, "H137–H138": 1.07, "Mo132–F135": 2.46}, "angles_deg": {"H137–H138–F135": 155, "Mo132–F135–H138": 61, "H138–H137–Mo132": 88, "F135–Mo132–H137": 56}, "imaginary_wavenumber_per_cm": 392, "bonded_neighbours_Å": {"Mo132": "O133 1.66, O127 1.76, F136 1.84, F134 1.98, F135 2.46, H137 1.91, H138 2.16", "F135": "H138 1.10, Mo132 2.46", "H137": "Mo132 1.91", "H138": "F135 1.10, Mo132 2.16"}, "bader_charges_e": {"Mo132": 2.74, "F135": -0.72, "H137": -0.39, "H138": 0.54}, "moments_muB": {"cell": -1.57, "Mo132": 0.01, "F135": 0.0, "H137": 0.0, "H138": 0.0}, "work_function_eV": 5.78, "dipole_e_Å": -0.45}, {"state": "the path's end", "is": "a minimum", "energy_eV": 0.79, "lengths_Å": {"H138–F135": 0.95, "Mo132–H137": 1.7, "H137–H138": 2.86, "Mo132–F135": 3.97}, "bonded_neighbours_Å": {"Mo132": "H137 1.70, O133 1.73, O127 1.75, F136 1.83, F134 2.05", "F135": "H138 0.95", "H137": "Mo132 1.70", "H138": "F135 0.95"}, "bader_charges_e": {"Mo132": 2.59, "F135": -0.75, "H137": -0.27, "H138": 0.75}, "moments_muB": {"cell": -0.96, "Mo132": 0.0, "F135": 0.0, "H137": 0.0, "H138": 0.0}, "work_function_eV": 5.61, "dipole_e_Å": -0.3, "other_bonds_since_the_reactants": "Ru85–O133 formed"}, {"state": "the surface after the step", "is": "a minimum", "lengths_Å": {"Mo132–H137": 1.7}, "bonded_neighbours_Å": {"Mo132": "H137 1.70, O133 1.73, O127 1.75, F136 1.84, F134 1.99", "H137": "Mo132 1.70"}, "bader_charges_e": {"Mo132": 2.6, "H137": -0.26}, "moments_muB": {"cell": -1.07, "Mo132": 0.0, "H137": 0.0}, "work_function_eV": 5.65, "cell's_moment_by_method_muB": {"r²SCAN+rVV10": 1.1, "rev-vdW-DF2": 0.0, "optB88-vdW": 0.3, "RPBE": 0.5}, "dipole_e_Å": -0.33, "other_bonds_since_the_reactants": "Ru85–O133 formed"}, {"state": "the leaving gas", "is": "a molecule of HF", "lengths_Å": {"H138–F135": 0.92}, "bonded_neighbours_Å": {"F135": "H138 0.92", "H138": "F135 0.92"}, "bader_charges_e": {"F135": -0.72, "H138": 0.72}, "homo_lumo_gap_eV": {"r²SCAN+rVV10": 9.74}}], "vibrations_at_its_top": {"method": "r²SCAN+rVV10, harmonic, with imaginary wavenumbers written as negative", "moving_atoms": "H2FMoO", "zero_point_energy_less_the_reactants_eV": 0.1, "wavenumbers_per_cm": [1768, 1552, 1131, 1096, 1045, 615, 520, 357, 330, 222, 204, 184, 152, 139, -353]}, "positions_Å": {"the saddle": "O127 -1.36 11.58 14.34; Mo132 -2.46 12.08 15.62; O133 -2.41 10.90 16.79; F134 -3.90 11.36 14.46; F135 -3.55 13.97 14.48; F136 -1.61 13.51 16.40; H137 -4.07 12.92 16.24; H138 -3.99 13.59 15.42", "the surface after the step": "O127 -1.44 11.30 14.50; Mo132 -2.81 10.54 15.30; O133 -3.66 9.27 14.49; F134 -3.99 11.85 14.38; F136 -2.02 9.69 16.72; H137 -3.62 11.38 16.53"}}, {"sort": "transfer of its hydrogen to the fragment's O", "equation": "MoOF₃* + H₂ → MoHF₃(OH)*", "reacting_bonds": {"where_the_path's_search_began": "at the grafted Mo, with the molecule's hydrogen going straight to the O", "bonds_to_form": ["H138–O133", "Mo132–H137"], "bonds_to_break": ["H137–H138"]}, "outcome": "One saddle was found on the path.", "values": [{"quantity": "barrier, from the bound molecule to the highest saddle", "eV": {"r²SCAN+rVV10": 1.94, "optB88-vdW": 1.99, "rev-vdW-DF2": 1.91, "RPBE": 1.93}, "agreement": "The slab's 3 methods with dispersion span 0.08 eV, or 4% of r²SCAN+rVV10's value."}, {"quantity": "energy of the highest saddle, from the reactants apart", "eV": {"r²SCAN+rVV10": 1.82, "optB88-vdW": 1.87, "rev-vdW-DF2": 1.82, "RPBE": 2.05}, "agreement": "The slab's 3 methods with dispersion agree on the sign, and span 0.05 eV, or 3% of r²SCAN+rVV10's value. RPBE, without dispersion, has the same sign as r²SCAN+rVV10."}, {"quantity": "reaction energy with all the products on the surface, from the reactants apart", "eV": {"r²SCAN+rVV10": 0.98, "optB88-vdW": 1.02, "rev-vdW-DF2": 1.01, "RPBE": 1.21}, "agreement": "The slab's 3 methods with dispersion agree on the sign, and span 0.04 eV, or 4% of r²SCAN+rVV10's value. RPBE, without dispersion, has the same sign as r²SCAN+rVV10."}], "notes": ["In optB88-vdW the atoms' moments differ much from r²SCAN+rVV10's in the surface before the step, the saddle, the path's end and the adsorbed complex.", "In rev-vdW-DF2 the atoms' moments differ much from r²SCAN+rVV10's in the surface before the step, the saddle, the path's end and the adsorbed complex.", "In RPBE the atoms' moments differ much from r²SCAN+rVV10's in the surface before the step, the saddle, the path's end and the adsorbed complex."], "states": [{"state": "the saddle", "is": "a saddle", "energy_eV": 1.82, "lengths_Å": {"H138–O133": 1.2, "Mo132–H137": 1.92, "H137–H138": 1.1}, "angles_deg": {"H137–H138–O133": 139, "H138–H137–Mo132": 73}, "imaginary_wavenumber_per_cm": 1551, "bonded_neighbours_Å": {"Mo132": "O127 1.74, O133 1.79, F136 1.84, F135 1.92, F134 2.03, H138 1.92, H137 1.92", "O133": "H138 1.20, Mo132 1.79", "H137": "Mo132 1.92", "H138": "O133 1.20, Mo132 1.92"}, "bader_charges_e": {"Mo132": 2.83, "O133": -0.88, "H137": -0.34, "H138": 0.44, "sum over the atoms from the gas": 0.1}, "moments_muB": {"cell": -1.07, "Mo132": 0.0, "O133": 0.0, "H137": 0.0, "H138": 0.0}, "work_function_eV": 5.74, "dipole_e_Å": -0.41}, {"state": "the path's end", "is": "a minimum", "energy_eV": 0.98, "lengths_Å": {"H138–O133": 0.96, "Mo132–H137": 1.71, "H137–H138": 2.2}, "bonded_neighbours_Å": {"Mo132": "H137 1.71, O127 1.76, O133 1.87, F136 1.83, F135 1.88, F134 2.08", "O133": "H138 0.96, Mo132 1.87", "H137": "Mo132 1.71", "H138": "O133 0.96"}, "bader_charges_e": {"Mo132": 2.75, "O133": -1.03, "H137": -0.26, "H138": 0.62, "sum over the atoms from the gas": 0.36}, "moments_muB": {"cell": -1.21, "Mo132": 0.0, "O133": 0.0, "H137": 0.0, "H138": 0.0}, "work_function_eV": 5.35, "dipole_e_Å": -0.08}]}], "rates": {"about": "Rates are by transition-state theory, from each named method's energies on r²SCAN+rVV10's structures, with a value for each temperature. The spread is the range of the methods' logarithms. rev-vdW-DF2 and optB88-vdW are close kin, so their agreement shows little. Gases are ideal, with their translation, rigid rotation, symmetry number and spin. Calculated vibrations are r²SCAN+rVV10's harmonic ones, of the whole molecule and of the surface's light atoms that it engages. A small imaginary one counts as real, and any under 50 cm⁻¹ is raised to that. Estimated vibrations come from a rule of ours, which turns a gas's rigid motions into soft vibrations and is fitted to calculated ones, so their prefactors are only typical ones. On 919 calculated states, most of them outside that fit, it misses the free energy's thermal part by 12% on average (about 13-fold in a rate at 280 °C), and by far more with bulky ligands, so it's shifted to match a like calculated state where there is one. Where H₂ meets a precursor's fragment, the estimate for a top or an added product is instead the median of the like calculated ones, which misses those by 7% on average. Every site is taken to cover 0.2 nm², to match the calculated one, to ignore its neighbours and to trap each molecule that strikes it while it's empty. Desorption follows from that by detailed balance. “At once” marks a constant over kT/h, about 10¹³ s⁻¹, where this theory fails and no spread is given. A reaction's rate is how fast an unreacted site is converted for good, if that were its only reaction. A product can fall back until its by-product leaves, or until a further step uses it up, which is assumed to take a second. Only the time that a site spends unreacted is counted, so a rate can exceed that step's. The rate includes the wait for a molecule, so it can't exceed the collisions, and methods that all reach that limit may still differ on the barrier. Tunnelling, other conformers and a weakly bound molecule's free gliding are left out, so the spread isn't the whole error. These are single steps on an ideal face, and not rates of growth.", "celsius": [150, 250, 350, 450], "gas_pressure_Pa": 10, "log10_collisions_with_a_site_per_second": [5.3, 5.2, 5.2, 5.1], "the_whole_molecule": {"vibrations": "calculated", "entropy_of_adsorption_J_per_mol_K_at_250_C_and_1_bar": -70, "desorption": {"log10_prefactor_per_second_at_250_C": 12.7, "arrhenius_activation_energy_eV_at_250_C": {"r²SCAN+rVV10": 0.02, "optB88-vdW": 0.03}, "log10_rate_constant_per_second": {"r²SCAN+rVV10": [12.4, 12.4, 12.5, 12.5], "rev-vdW-DF2": [12.7, 12.7, 12.7, 12.7], "optB88-vdW": [12.3, 12.4, 12.4, 12.4], "spread": [0.4, 0.3, 0.3, 0.3]}}, "log10_share_of_sites_taken_if_it_did_not_react": {"r²SCAN+rVV10": [-7.1, -7.2, -7.3, -7.3], "rev-vdW-DF2": [-7.5, -7.5, -7.5, -7.5], "optB88-vdW": [-7.1, -7.2, -7.3, -7.3], "spread": [0.4, 0.3, 0.2, 0.2]}}, "reactions": [{"equation": "MoOF₃* + H₂ → MoHOF₂* + HF", "vibrations": "calculated", "over_its_transition_state_from_the_bound_molecule": {"log10_prefactor_per_second_at_250_C": 10.0, "arrhenius_activation_energy_eV_at_250_C": {"r²SCAN+rVV10": 1.51, "rev-vdW-DF2": 1.49, "optB88-vdW": 1.55}, "log10_rate_constant_per_second": {"r²SCAN+rVV10": [-8.0, -4.5, -2.2, -0.5], "rev-vdW-DF2": [-7.7, -4.3, -2.0, -0.4], "optB88-vdW": [-8.5, -4.9, -2.5, -0.8], "spread": [0.8, 0.6, 0.5, 0.4]}}, "log10_reverse_rate_constant_per_second": {"r²SCAN+rVV10": [6.1, 7.3, 8.2, 8.8], "rev-vdW-DF2": [7.3, 8.3, 9.0, 9.5], "optB88-vdW": [7.3, 8.3, 9.0, 9.5], "spread": [1.2, 1.0, 0.8, 0.7]}, "desorption_of_its_by_product": {"log10_prefactor_per_second_at_250_C": 15.6, "arrhenius_activation_energy_eV_at_250_C": {"r²SCAN+rVV10": 0.29}, "log10_rate_constant_per_second": {"r²SCAN+rVV10": [12.2, 12.9, "at once", "at once"], "rev-vdW-DF2": ["at once", "at once", "at once", "at once"], "optB88-vdW": ["at once", "at once", "at once", "at once"]}}, "log10_chance_that_a_colliding_molecule_reacts_before_it_leaves": {"r²SCAN+rVV10": [-20.3, -17.0, -14.7, -13.0], "rev-vdW-DF2": [-20.5, -17.1, -14.7, -13.1], "optB88-vdW": [-20.8, -17.3, -15.0, -13.3], "spread": [0.5, 0.3, 0.3, 0.3]}, "log10_rate_per_site_per_second_if_it_were_the_only_reaction": {"r²SCAN+rVV10": [-15.1, -11.7, -9.5, -7.8], "rev-vdW-DF2": [-15.2, -11.8, -9.6, -7.9], "optB88-vdW": [-15.6, -12.1, -9.8, -8.1], "spread": [0.5, 0.4, 0.3, 0.3]}}, {"equation": "MoOF₃* + H₂ → MoHF₃(OH)*", "note": "By r²SCAN+rVV10 at 150 °C its product mostly falls back, so its rate rests on the assumed further step, and would be higher if that is quicker.", "vibrations": "calculated and estimated", "over_its_transition_state_from_the_bound_molecule": {"log10_prefactor_per_second_at_250_C": 10.2, "log10_rate_constant_per_second": {"r²SCAN+rVV10": [-12.6, -8.2, -5.2, -3.1], "rev-vdW-DF2": [-12.2, -7.9, -5.0, -2.9], "optB88-vdW": [-13.1, -8.7, -5.6, -3.5], "spread": [0.9, 0.8, 0.6, 0.6]}}, "log10_rate_per_site_per_second_if_it_were_the_only_reaction": {"r²SCAN+rVV10": [-23.9, -21.4, -19.6, -18.4], "rev-vdW-DF2": [-24.3, -21.7, -19.9, -18.6], "optB88-vdW": [-24.5, -21.8, -20.0, -18.7], "spread": [0.6, 0.4, 0.4, 0.3]}}]}, "notes_on_the_results": {"doubts": ["This is one patch of 1.6 nm², whose sites differ from each other and from other patches', and it has many forms of much the same energy. Its thickness and oxygen content were set, and not calculated. In r²SCAN+rVV10 some of its Ru have weak moments, which weren't checked against a measurement.", "The fragment is taken as given. By r²SCAN+rVV10 at 250 °C and 10 Pa it forms at 10^3.6 s⁻¹ for each site."]}, "run_times": ["r²SCAN+rVV10 relaxation, with the learned potential PET-MAD choosing the steps, 8 runs (136 to 138 atoms): 1,466 to 8,405 s each on 16 vCPUs (AMD EPYC, Intel Xeon).", "r²SCAN+rVV10 single point, with a search for lower electronic states, 14 runs (136 to 138 atoms): 1,309 to 4,526 s each on 16 vCPUs (AMD EPYC, Intel Xeon).", "r²SCAN+rVV10 relaxation of a molecule in the DFT code, with the learned potential PET-MAD choosing the steps, 2 runs (2 atoms): 11 to 12 s each on 8 vCPUs (AMD EPYC).", "r²SCAN+rVV10 single point of a molecule in the DFT code, with a search for lower electronic states, 2 runs (2 atoms): 14 to 18 s each on 8 vCPUs (AMD EPYC).", "search for the step's paths with the learned potential PET-MAD and D3(BJ), 2 runs (138 atoms): 867 to 3,837 s each on 16 vCPUs (AMD EPYC, Intel Xeon).", "a run of the DFT code that needed more memory, 3 runs (138 atoms): 8,676 to 22,666 s each on 16 vCPUs (AMD EPYC, Intel Xeon).", "r²SCAN+rVV10 search for saddles and their ends in the DFT code, with the learned potential PET-MAD choosing the steps, 3 runs (138 atoms): 9,914 to 15,384 s each on 32 vCPUs (Intel Xeon).", "anneals by molecular dynamics, and relaxations with a learned potential, and not DFT, 2 runs (136 to 138 atoms): 46 to 58 s each on one shared H100.", "rev-vdW-DF2 single point of a molecule in the DFT code, with a search for lower electronic states, 2 runs (2 atoms): 11 s each on 8 vCPUs (AMD EPYC).", "optB88-vdW single point of a molecule in the DFT code, with a search for lower electronic states, 2 runs (2 atoms): 9 to 10 s each on 8 vCPUs (AMD EPYC).", "RPBE single point of a molecule in the DFT code, with a search for lower electronic states, 2 runs (2 atoms): 6 s each on 8 vCPUs (AMD EPYC).", "rev-vdW-DF2 single point, with a search for lower electronic states (136 atoms): 640 s on 16 vCPUs (AMD EPYC).", "optB88-vdW single point, with a search for lower electronic states (136 atoms): 864 s on 16 vCPUs (AMD EPYC).", "RPBE single point, with a search for lower electronic states (136 atoms): 1,920 s on 16 vCPUs (Intel Xeon).", "rev-vdW-DF2 single points on 4 structures in the DFT code, with a search for lower electronic states (138 atoms): 2,464 s on 16 vCPUs (AMD EPYC).", "optB88-vdW single points on 4 structures in the DFT code, with a search for lower electronic states (138 atoms): 4,255 s on 16 vCPUs (AMD EPYC).", "RPBE single points on 4 structures in the DFT code, with a search for lower electronic states (138 atoms): 4,290 s on 16 vCPUs (Intel Xeon).", "r²SCAN+rVV10 search for saddles and their ends in the DFT code, with the learned potential PET-MAD choosing the steps (138 atoms): 20,897 s on 16 vCPUs (Intel Xeon).", "rev-vdW-DF2 single points on 3 structures in the DFT code, with a search for lower electronic states (138 atoms): 2,004 s on 16 vCPUs (AMD EPYC).", "optB88-vdW single points on 3 structures in the DFT code, with a search for lower electronic states (138 atoms): 1,944 s on 16 vCPUs (AMD EPYC).", "RPBE single points on 3 structures in the DFT code, with a search for lower electronic states (138 atoms): 1,633 s on 16 vCPUs (AMD EPYC).", "r²SCAN+rVV10 force constants by finite differences in the DFT code, 7 runs (136 to 138 atoms): 1,530 to 4,152 s each on 16 vCPUs (AMD EPYC, Intel Xeon).", "r²SCAN+rVV10 force constants by finite differences in the DFT code, 2 runs (2 atoms): 23 to 30 s each on 8 vCPUs (AMD EPYC)."]}